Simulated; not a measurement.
{"defect": "a vacancy of O", "place": "0.3 Å into the amorphous SiO₂ from interface 1, relaxed Si₀.₂₅Ge₀.₇₅(001) under SiO₂", "stack": "SiO₂ on relaxed Si₀.₂₅Ge₀.₇₅(001)", "series": ["the O vacancy in a stack of SiO₂ on relaxed Si₀.₂₅Ge₀.₇₅(001), by its depth at interface 1, relaxed Si₀.₂₅Ge₀.₇₅(001) under SiO₂"], "model": "The clean cell has 212 atoms and is 11.2 × 11.2 Å in the plane. It repeats 18 Å of Si₀.₂₅Ge₀.₇₅ and 12 Å of amorphous SiO₂, with no vacuum. In the plane the Si₀.₂₅Ge₀.₇₅ has r²SCAN's lattice constant (a = 5.611 Å). The alloy is ordered, but its atoms that bond to the film's anions are all Si, and those that bear H are Ge. Its band edges are those of a 16-atom cell of another order, which in r²SCAN lay within 0.06 eV (about 10% of the gap) of the mean of six random 64-atom ones. The film is one small, fully bonded network of about 2.2 g/cm³, which stands in for the glass. The channel's atoms with one, two and three bonds to O number 5, 2 and 1 at interface 1, and 4, 3 and 2 at interface 2. The cell has the bonds of a model of SiO₂ on relaxed Si₀.₅Ge₀.₅(001). That is one of 48 networks that were annealed by switching bonds under a model of springs, with four H atoms on chosen sorts of site. The learned potential PET-MAD relaxed the lowest, and r²SCAN chose among eight for a low energy, a clean gap, a small field in the channel and a usual density. The cell was aged until 47 anneals and pushes with PET-MAD proposed nothing that r²SCAN put 0.01 eV lower. r²SCAN then relaxed its atoms and its period. A real interface has many local structures, and this is only one. The alloy's order has two planes of pure Ge and two of half Ge in turn, which a trend with depth will follow.", "method": "Plane-wave PAW DFT in our DFT code, with waves that fade out about a cutoff of 510 eV and end at 561, the one k-point (¼, ¼, ¼) and 0.01 eV of Gaussian smearing. The meta-GGA r²SCAN and the screened hybrid HSE06 each relaxed all the atoms, at a fixed lattice. The learned potential PET-MAD, which knows no charge, relaxed 46 starts near this site and proposed 12 forms. Rough neutral single points, and then the relaxed states' orbitals, suggested which charges could be stable with the Fermi level between about -1.6 and 2.5 eV on HSE06's scale below. No charge past ±4 was tried, nor past ±2 in a cell that differs from the clean one only by an O atom or an added H. r²SCAN relaxed the likeliest forms, and some that were built by rule, with the charge +2, +1 or 0. In each charge that it held, it also relaxed any new form among the lowest two that another learned potential found from those forms and 32 or more distortions. That search had two rounds, whose starts and forms are counted together, repeats included. The second had more and other distortions, and handed up to twice as many forms to r²SCAN. HSE06 relaxed the lowest of them and further starts, with the charge 0. Each charge's lowest state was then solved again, in every functional, with a free spin and a search for lower electronic states. A charge counts only if it stays at the defect. Its periodic images are removed by this study's own solution of Komsa and Pasquarello's model, with a Gaussian charge and a fitted dipole between layers of calculated permittivity, lined up at the far atoms. As a check, HSE06 relaxed each state again in a cell of twice the area, without that search. A layer's band edges are calculated apart, in the same functional on a k-mesh, and lined up by the potential at its inner atoms. They are the bulk material's, and lack a thin layer's confinement, though a monolayer's are those of the lone sheet. A crystal's have r²SCAN's shift from spin–orbit coupling, which nothing else has, and a glass's lie in the tails of its bands. No energy has vibrations or temperature.", "known_errors": "Against 10 measured levels of dangling bonds at Si and SiC under SiO₂, HSE06 was 0.58 eV off on average (28% of the gap). That failed our check, as it did no better between like cases than predicting no change. On Si its +1/0 levels were on average 0.31 eV too low (28%), and its 0/−1 levels 0.13 eV too high (12%). On SiC those of a C adatom over a second-layer C, which may not be the measured centre, were 2.01 eV too high (62%). Against 46 measured levels of main-group defects in bulk crystals, placed in the middle of such stacks' channels, HSE06 gave a value for 43, and was 0.13 eV off on average (7% of the gap). That missed our marks, but beat predicting no change between like cases. Against 24 measured levels of transition metals placed likewise, HSE06 was 0.18 eV off on average (13% of the gap). That passed our check. Against 9 measured levels in insulators, which are less surely assigned, HSE06 gave a value for 7, and was 0.54 eV off on average (8% of the insulator's calculated gap), mostly too low. That missed our marks, but beat predicting no change between like cases. Against 36 measured valence offsets at insulators, HSE06 was 0.73 eV off on average (36% of their size), mostly too low. That missed our marks, but beat predicting no change between like cases. HSE06's isotropic hyperfine couplings were a median of 22% from 9 measured ones. That missed our marks, but beat predicting no change between like cases. This stack's HSE06 barrier for electrons from Si₀.₂₅Ge₀.₇₅ into amorphous SiO₂, as a mean over its interfaces, is 0.81 eV (26%) under one laboratory's measurement. A 4×4 k-mesh moved r²SCAN's formation energies of seven defects by up to 0.03 eV (about 1%) in a stack on Si that is 12 Å wide, and a Si vacancy's by 0.18 eV (about 5%) in one of 11 Å. The search for forms had one round unless the method says two, and it can miss a lower one, above all in a glass. After one round, a harder search put some charge over 0.1 eV lower in r²SCAN in 18 of 70 random defects, by 0.55 eV on average (19% of those formation energies) and up to 1.3. After two, a third round did so in 8 of 50 others, by 0.47 eV on average (23% of those formation energies) and up to 1.0. A state with fewer than two unpaired electrons had our DFT code's light search for lower electronic states, and its standard one lowered none of 180 such states. In 139 defects, VASP's r²SCAN levels on the same structures differed by 0.02 eV on average (0.8% of the first layer's HSE06 gap).", "notes": ["Other charges were tried only in r²SCAN, which gave none that HSE06 took up. This cell can't show a shallow level.", "The defect may have further levels in its own layer's wider gap, since a charge whose orbital lies in the bands of Si₀.₂₅Ge₀.₇₅ can't be kept on it here."], "conventions": "Edges, levels and orbitals count from each functional's own valence edge of Si₀.₂₅Ge₀.₇₅, where that layer comes nearest to the defect. A formation energy has the Fermi level there, and exchanges atoms with O₂ molecules. Atoms keep their numbers in the clean stack. The near atoms' places count from the defect's centre, with z across the layers. Each is at its periodic image nearest that, so a bond may cross the cell's edge. An IAO charge is an atom's charge in our DFT code's intrinsic atomic orbitals.", "the_site_in_the_clean_stack_in_HSE06": {"atoms": [{"atom": "O154", "bonds_angstrom": ["Si 1.615", "Si 1.650"], "bond_angles_degrees": [138.7], "iao_charge": -0.9}], "distances_between_its_neighbours_angstrom": [3.06]}, "band_edges_eV": {"HSE06": {"Si₀.₂₅Ge₀.₇₅": {"valence": 0.0, "conduction": 0.83}, "amorphous SiO₂": {"valence": -4.35, "conduction": 3.12}}, "HISS": {"Si₀.₂₅Ge₀.₇₅": {"valence": 0.0, "conduction": 1.11}, "amorphous SiO₂": {"valence": -4.92, "conduction": 3.62}}, "TASK": {"Si₀.₂₅Ge₀.₇₅": {"valence": 0.0, "conduction": 0.82}, "amorphous SiO₂": {"valence": -4.1, "conduction": 4.4}}, "r²SCAN": {"Si₀.₂₅Ge₀.₇₅": {"valence": 0.0, "conduction": 0.48}, "amorphous SiO₂": {"valence": -3.72, "conduction": 2.64}}, "G₀W₀ from HSE06, in the bulk crystal, on HSE06's scale, with no like correction to the defect's levels": {"known_error": "G₀W₀'s edges aren't shown to be better than the hybrids'. It has no vertex terms or vibrations, its gap of Si is 1.41 eV, or 26% over the 1.12 measured at room temperature, and a start from r²SCAN made seven crystals' gaps 6 to 15% narrower.", "Si₀.₂₅Ge₀.₇₅": {"valence": -0.53, "conduction": 0.48}}}, "lowest held charges as the Fermi level rises through the gap of Si₀.₂₅Ge₀.₇₅": {"HSE06": ["0"], "HISS": ["0"], "TASK": ["0"], "r²SCAN": ["0"]}, "charge_states": [{"charge": "0", "formation_energy_eV": {"HSE06": 4.6, "HISS": 4.99, "r²SCAN": 4.73}, "in_HSE06": {"net_spin_moment_mu_B": 0, "atoms": [{"atom": "Si141", "bonds_angstrom": {"O151": 1.628, "O212": 1.631, "O178": 1.653, "Si104": 2.422}, "bond_angles_degrees": [101.5, 103.9, 109.3, 110.3, 112.5, 118.1], "iao_charge": 1.48, "iao_charge_in_the_clean_stack": 1.83}, {"atom": "Si104", "bonds_angstrom": {"Si96": 2.389, "Ge89": 2.402, "Si141": 2.422, "Si99": 2.463}, "bond_angles_degrees": [100.9, 102.3, 103.6, 109.1, 110.4, 129.7], "iao_charge": -0.11, "iao_charge_in_the_clean_stack": 0.56}], "distances_across_the_defect_angstrom": {"Si141–Si104": 2.42}, "new_bonds_angstrom": {"Si104–Si141": 2.42}, "largest_move_of_a_host_atom_angstrom": {"within 5 Å": 0.46, "beyond": 0.24}, "included_correction_for_periodic_images_eV": 0.0, "near_atoms_angstrom": {"Si141": [-0.73, 0.98, 0.45], "Si104": [0.3, -0.26, -1.37], "O151": [-1.93, 0.14, 1.17], "O178": [0.26, 1.62, 1.61], "O212": [-1.5, 2.16, -0.36], "Si99": [2.07, -1.98, -1.3], "O182": [2.32, -2.17, 0.33], "Si96": [-1.4, -1.33, -2.65], "Ge89": [1.38, 1.45, -2.67], "O196": [0.2, -0.07, 3.49], "Si123": [-3.15, -0.89, 1.27], "O209": [0.05, -3.33, 1.15], "Si127": [0.72, 1.41, 3.16], "O201": [-3.51, -1.53, -0.17], "O195": [3.17, 2.17, 0.15], "Si113": [1.65, -3.22, 1.36], "Si103": [-2.85, -2.59, -1.24]}}, "change of HSE06's formation energy in a cell of twice the area, eV": 0.0, "higher_forms_without_the_electronic_search": {"r²SCAN": [{"eV_higher": 1.16, "net_spin_moment_mu_B": 0, "new_bonds_angstrom": {"Si92–O182": 1.66, "Si99–Si113": 2.38, "Si104–Si141": 2.4}, "broken_bonds_angstrom": {"Si92–Si99": 3.09, "Si113–O182": 3.45}}]}}], "to_add_to_HSE06's_formation_energies_eV": {"with O from amorphous SiO₂ that is in equilibrium with the element Si": -4.29}, "charges_tried_and_not_held": {"r²SCAN": {"+2": "a hole lay in the stack's own filled states, wholly or in part"}}, "agreement_of_the_functionals": {"formation_energies_of_one_sign": "1 of 1"}, "run_times": ["r²SCAN relaxation in our DFT code, 13 runs (211 to 212 atoms): 55 to 854 s each on 16 vCPUs (AMD EPYC, Intel Xeon).", "search of the defect's forms with the learned potential PET-MAD, 2 runs (211 atoms): 239 to 279 s each on 16 vCPUs (AMD EPYC).", "r²SCAN single point with a search for lower states in our DFT code, 4 runs (211 to 212 atoms): 140 to 1,723 s each on 16 vCPUs (AMD EPYC, Intel Xeon).", "r²SCAN rough single points on the proposed forms in our DFT code, 2 runs (211 atoms): 72 to 212 s each on 16 vCPUs (Intel Xeon).", "relaxations with a learned potential, and not DFT, 4 runs (211 atoms): 5 to 11 s each on one shared H100.", "HSE06 relaxation in our DFT code, 2 runs (211 to 212 atoms): 328 to 442 s each on 16 vCPUs (AMD EPYC).", "HSE06 single point with a search for lower states in our DFT code (212 atoms): 38 s on one H200.", "HSE06 single point with a search for lower states in our DFT code (211 atoms): 1,126 s on 32 vCPUs (Intel Xeon).", "HISS single point with a search for lower states in our DFT code (211 atoms): 1,203 s on 32 vCPUs (AMD EPYC 9755).", "HISS single point with a search for lower states in our DFT code (212 atoms): 64 s on one H100.", "TASK single point with a search for lower states in our DFT code, 2 runs (211 to 212 atoms): 139 to 166 s each on 16 vCPUs (AMD EPYC).", "HSE06 relaxation in our DFT code (424 atoms): 44 s on one H200.", "HSE06 relaxation in our DFT code (423 atoms): 42 s on one H100."]}